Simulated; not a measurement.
{"stack_from_the_bottom_up": "W(110) | 7 atomic planes of N-terminated TiN(111) | Mo(110)", "subject": "The electrical resistance and the adhesion of a thin crystalline layer between two conductors, as at the floor of a via in a chip's wiring.", "series": ["W(110) | 7 atomic planes of N-terminated TiN(111) | another conductor (what changes is that conductor, and with it the match of the lattices)", "Mo(110) | 7 atomic planes of N-terminated TiN(111) | another conductor (what changes is that conductor, and with it the match of the lattices)"], "method": {"structure": "Plane-wave PAW r²SCAN in our DFT code, at 0 K, with a smooth cutoff centred on 510 eV and no spin–orbit coupling. The slab has 161 atoms and 70 Å², with vacuum beyond it and a dipole correction. Its crystals share one plane lattice, at which each bulk was relaxed along the normal. Each lead's outer planes keep that bulk's spacing, and the upper ones move as one block. The rest was relaxed with 12 k-points in the plane and 0.2 eV of Gaussian smearing, without spin.", "search": "The learned potentials PET-MAD-XS and PET-MAD proposed forms, in 585 relaxations and short anneals. Those varied each crystal's translation and twin, and the number of each lead's atoms at its face (by whole formula units), which come from or go to its bulk. 2 of 2 independent searches ended within 0.01 J/m² of PET-MAD's lowest. r²SCAN relaxed 4 forms, and the lowest that kept both leads' crystals whole is given. The faces, their terminations and orientation, and the repeat were chosen, and not searched. The interfaces were kept sharp, so mixing and reaction weren't tried.", "resistance": "Landauer transmission at zero bias between two semi-infinite perfect crystals, from plane-wave PAW DFT in our DFT code, in r²SCAN, PBEsol, LAK (the meta-GGA of Lebeda, Aschebrock and Kümmel) and PBEsol+SOC (with spin–orbit coupling), all on one structure. The junction's potential comes from a slab of 261 atoms, with about 15 Å or more of each crystal, k-points that span 38 Å or more, a Gaussian smearing of 0.1 eV and no search for lower electronic states. Each crystal's potential comes from a bulk run of its own. The plane waves fade out smoothly around 510 eV in r²SCAN, 480 eV in PBEsol, 570 eV in LAK and 480 eV in PBEsol+SOC. The conductance per area, G, is averaged over the electrons' energies at 300 K, with the atoms at rest, and is summed over 74 inequivalent k-points in r²SCAN, on a fixed mesh of 18×8. With G₁ and G₂ the perfect crystals' ballistic conductances, the specific resistance is 1/G − (1/G₁ + 1/G₂)/2, a formula that takes the arriving electrons' directions to be randomised. 1 fΩ m² is 10⁻¹⁵ Ω m².", "adhesion": "The work of adhesion parts two materials. A bare lead is left with a perfect, pure face, for which any atoms come from or go to its bulk, and a film stays on its other side. Each half keeps the stack's plane lattice, and was shaken and relaxed by r²SCAN, with no search for reconstructions. The energies are single points with 26 k-points and 0.15 eV of smearing, extrapolated to none, each with a search for lower electronic states, which tries other magnetic orders in r²SCAN only. PBEsol and RPBE use r²SCAN's structures, scaled evenly to their own mean volume of the two leads."}, "checks_and_errors": {"resistance": "This method missed its lab check. On sharp joins of 27 pairs of elemental metals, the main method differed from the resistances measured in cold, mostly sputtered multilayers by a factor of 1.8 on average, with 16 too high, and several off by over threefold. A magnet counted by a quarter of the sum of its two spins' resistances. Without the 4 pairs that mix most in those samples the mean factor was 1.6. Where two pairs' measurements differ by over 75%, it ordered them rightly 83% of the time. Through a layer of h-BN it was many orders of magnitude under the one measurement, whose transferred sheet may not have been in clean contact. We found no usable measurement for a conducting liner, a residue or a compound's join. As a second code, SIESTA with TBtrans repeated 88 of our smaller junctions in PBEsol, on the same structures and by the same formula. Of those, 53 had a liner or residue, and 81 were drawn at random. It gave no result on 2 more. It hadn't finished 2 more. Our DFT code's whole resistance differed from SIESTA's by a median 1.9%, and by at most 17%.", "adhesion": "Works of adhesion missed our lab check, on 12 similar pairs, nearly all with Cu. Clean cells at 0 K differed from the measurements, most of which were made hot, by 99% of their size on average (10 too high).", "our_tests_of_these_stacks": "In 12 stacks, longer leads with refined k-points moved the resistance by under 4%, but by 9% through graphene. In eight, denser k-points moved the work by under 1%. Relaxing 4 Å more of each lead moved the work by up to 3%, and the resistance by up to 4% in six joins and by 5, 9 and 21% through three crystalline films. In 11 such stacks drawn at random, a search of twice the effort from another seed found a form over 0.01 J/m² lower once, by 0.08 J/m². The match matters more: Mo(001) | TiN(001) | Mo(001) had about three times the resistance and twice the adhesion with Mo[100] along TiN[110], atom for atom, as with their cube axes aligned, at 8:9 cells.", "limits": "The film has no vacancies or grain boundaries, and its atoms are at rest, so it lacks a real film's own resistivity, and its resistance needn't rise with its thickness. A real liner is often amorphous, off its formula or oxidised. A small repeat has no widely spaced misfit dislocations, and fixes the crystals' orientation and strain."}, "layers_in_r²SCAN": {"lower W": {"crystal": "bcc", "surface_cells": 10, "principal_strains_in_the_plane_percent": [-0.5, -0.8], "strain_along_the_normal_percent": 0.5}, "TiN": {"crystal": "rock salt", "surface_cells": 9, "principal_strains_in_the_plane_percent": [1.1, -0.6], "height_from_its_lowest_atom_to_its_highest_A": 7.43, "mean_and_largest_distance_of_an_atom_from_its_crystal's_site_A": [0.05, 0.15], "least_angle_between_its_closest_rows_of_metal_atoms_and_those_of_the_crystal_below_deg": 0}, "upper Mo": {"crystal": "bcc", "surface_cells": 10, "principal_strains_in_the_plane_percent": [0.1, -0.2], "strain_along_the_normal_percent": 0.1, "least_angle_between_its_closest_rows_of_metal_atoms_and_those_of_the_crystal_below_deg": 0}, "atoms_added_to_the_lower_and_the_upper_lead's_perfect_face": [-1, -1]}, "resistance": {"by_method": {"r²SCAN": {"specific_resistance_fOhm_m2": 2.59, "conductance_per_fOhm_m2": 0.2749, "perfect_crystal's_ballistic_conductance_per_fOhm_m2": {"lower W": 0.818, "upper Mo": 1.14}, "percent_of_channels_reflected": {"lower W": 66.4, "upper Mo": 75.9}, "percent_that_must_reflect_for_want_of_a_channel_at_the_same_wavevector_of_this_cell": {"lower W": 1.0, "upper Mo": 29.0}, "change_in_the_resistance_on_every_other_k_point_percent": 3.4}, "PBEsol": {"specific_resistance_fOhm_m2": 2.47, "conductance_per_fOhm_m2": 0.2901, "perfect_crystal's_ballistic_conductance_per_fOhm_m2": {"lower W": 0.9, "upper Mo": 1.19}, "percent_of_channels_reflected": {"lower W": 67.8, "upper Mo": 75.6}, "percent_that_must_reflect_for_want_of_a_channel_at_the_same_wavevector_of_this_cell": {"lower W": 1.0, "upper Mo": 25.0}, "change_in_the_resistance_on_every_other_k_point_percent": 2.5}, "LAK": {"specific_resistance_fOhm_m2": 2.69, "conductance_per_fOhm_m2": 0.2601, "perfect_crystal's_ballistic_conductance_per_fOhm_m2": {"lower W": 0.716, "upper Mo": 1.1}, "percent_of_channels_reflected": {"lower W": 63.7, "upper Mo": 76.4}, "percent_that_must_reflect_for_want_of_a_channel_at_the_same_wavevector_of_this_cell": {"lower W": 0.0, "upper Mo": 35.0}, "change_in_the_resistance_on_every_other_k_point_percent": 4.3}, "PBEsol+SOC": {"specific_resistance_fOhm_m2": 2.74, "conductance_per_fOhm_m2": 0.2612, "perfect_crystal's_ballistic_conductance_per_fOhm_m2": {"lower W": 0.756, "upper Mo": 1.17}, "percent_of_channels_reflected": {"lower W": 65.4, "upper Mo": 77.6}, "percent_that_must_reflect_for_want_of_a_channel_at_the_same_wavevector_of_this_cell": {"lower W": 0.0, "upper Mo": 35.0}, "change_in_the_resistance_on_every_other_k_point_percent": 2.0}}, "range_across_methods_as_percent_of_their_mean": 10.2, "what_it_adds_to_a_via_of_10_by_10_nm_in_r²SCAN_ohm": 25.9}, "adhesion": {"lower W | TiN": {"work_of_adhesion_J_m2": {"r²SCAN": 4.52, "PBEsol": 5.53, "RPBE": 3.8}, "work_functions_of_the_parted_faces_in_r²SCAN_eV": {"lower half": 4.88, "upper half": 6.83}}, "TiN | upper Mo": {"work_of_adhesion_J_m2": {"r²SCAN": 4.59, "PBEsol": 5.55, "RPBE": 3.84}, "work_functions_of_the_parted_faces_in_r²SCAN_eV": {"lower half": 6.87, "upper half": 4.54}}}, "with_copper_for_comparison": {"Cu(111) | 7 atomic planes of N-terminated TiN(111) | Cu(111)": {"specific_resistance_fOhm_m2": {"r²SCAN": 2.62, "PBEsol": 2.2, "LAK": 2.89}, "work_of_adhesion_J_m2": {"r²SCAN": 1.85, "PBEsol": 2.19, "RPBE": 0.94}}}, "bonds_and_charges_in_r²SCAN": {"lower W | TiN": {"spacing_of_the_two_first_layers_A": 1.26, "their_ranges_of_heights_A": [0.09, 0.09], "pairs_of_the_two_materials": {"W-N": {"shortest_A": 2.08, "within_2.59_A": {"per_nm2": 38.5, "mean_A": 2.14}}, "W-Ti": {"shortest_A": 2.93, "within_3.48_A": {"per_nm2": 38.5, "mean_A": 3.07}}}, "atoms_at_the_interface": {"lower W": {"W": {"atoms": 9, "mean_bader_charge_e": 0.82}}, "TiN": {"N": {"atoms": 9, "mean_bader_charge_e": -1.72}}}}, "TiN | upper Mo": {"spacing_of_the_two_first_layers_A": 1.24, "their_ranges_of_heights_A": [0.07, 0.06], "pairs_of_the_two_materials": {"N-Mo": {"shortest_A": 2.07, "within_2.59_A": {"per_nm2": 38.5, "mean_A": 2.13}}, "Ti-Mo": {"shortest_A": 2.87, "within_3.48_A": {"per_nm2": 38.5, "mean_A": 3.0}}}, "atoms_at_the_interface": {"TiN": {"N": {"atoms": 9, "mean_bader_charge_e": -1.67}}, "upper Mo": {"Mo": {"atoms": 9, "mean_bader_charge_e": 0.75}}}}, "the leads' deeper relaxed planes": {"lower W": {"W": {"atoms": 20, "mean_bader_charge_e": 0.02}}, "upper Mo": {"Mo": {"atoms": 20, "mean_bader_charge_e": 0.02}}}, "net_bader_charge_e_per_nm2": {"lower W": 10.9, "TiN": -20.6, "upper Mo": 9.7}}, "structure": {"about": "The relaxed slab. Its first 20 atoms and its next 20 are perfect crystal, which the lower and the upper lead continue.", "cell_A": [[5.218, 0.0, 0.0], [-2.4111, 13.4402, 0.0], [0.0, 0.0, 42.0]], "atoms_A": [["W", -1.929, 10.752, 8.752], ["W", 0.439, 12.096, 8.752], ["W", 0.0, 0.0, 8.752], ["W", 2.368, 1.344, 8.752], ["W", -0.482, 2.688, 8.752], ["W", 1.886, 4.032, 8.752], ["W", -0.964, 5.376, 8.752], ["W", 1.403, 6.72, 8.752], ["W", -1.447, 8.064, 8.752], ["W", 0.921, 9.408, 8.752], ["W", -0.504, 10.08, 6.5], ["W", 1.864, 11.424, 6.5], ["W", -0.986, 12.768, 6.5], ["W", 3.793, 0.672, 6.5], ["W", 0.943, 2.016, 6.5], ["W", 3.311, 3.36, 6.5], ["W", 0.461, 4.704, 6.5], ["W", 2.829, 6.048, 6.5], ["W", -0.022, 7.392, 6.5], ["W", 2.346, 8.736, 6.5], ["Mo", 1.033, 13.282, 32.148], ["Mo", 0.594, 1.185, 32.148], ["Mo", 2.962, 2.529, 32.148], ["Mo", 0.112, 3.873, 32.148], ["Mo", 2.48, 5.218, 32.148], ["Mo", -0.37, 6.562, 32.148], ["Mo", 1.998, 7.906, 32.148], ["Mo", -0.852, 9.25, 32.148], ["Mo", 1.516, 10.594, 32.148], ["Mo", -1.335, 11.938, 32.148], ["Mo", 2.019, 0.513, 34.377], ["Mo", 4.387, 1.857, 34.377], ["Mo", 1.537, 3.201, 34.377], ["Mo", 3.905, 4.545, 34.377], ["Mo", 1.055, 5.89, 34.377], ["Mo", 3.423, 7.234, 34.377], ["Mo", 0.573, 8.578, 34.377], ["Mo", 2.941, 9.922, 34.377], ["Mo", 0.091, 11.266, 34.377], ["Mo", 2.458, 12.61, 34.377], ["W", -0.791, 12.833, 15.514], ["W", 4.213, 0.888, 15.54], ["W", 1.778, 2.379, 15.605], ["W", -0.671, 3.947, 15.581], ["W", 2.021, 5.457, 15.584], ["W", -0.542, 6.944, 15.559], ["W", 2.058, 8.413, 15.544], ["W", -0.615, 9.886, 15.54], ["W", 1.908, 11.351, 15.531], ["W", 0.493, 12.089, 13.276], ["W", 0.075, -0.004, 13.256], ["W", 2.438, 1.342, 13.234], ["W", -0.442, 2.682, 13.213], ["W", 1.856, 4.035, 13.25], ["W", 4.175, 5.385, 13.234], ["W", 1.32, 6.727, 13.232], ["W", 3.706, 8.062, 13.246], ["W", 0.889, 9.394, 13.27], ["W", -1.917, 10.738, 13.281], ["W", 1.876, 11.423, 11.012], ["W", -0.965, 12.76, 11.005], ["W", 3.813, 0.656, 10.997], ["W", 0.953, 2.004, 10.998], ["W", 3.305, 3.355, 10.994], ["W", 0.45, 4.706, 10.995], ["W", 2.812, 6.054, 11.002], ["W", -0.039, 7.403, 11.001], ["W", 2.336, 8.746, 11.004], ["W", -0.503, 10.086, 11.01], ["N", 1.134, 6.968, 16.855], ["N", 3.709, 5.501, 16.847], ["N", 1.028, 4.023, 16.822], ["N", 3.542, 2.521, 16.779], ["N", 0.816, 0.947, 16.764], ["N", 1.017, 12.857, 16.788], ["N", -1.553, 11.363, 16.815], ["N", 1.107, 9.879, 16.833], ["N", -1.47, 8.418, 16.847], ["Ti", 0.203, 8.422, 18.134], ["Ti", 2.803, 6.943, 18.131], ["Ti", 0.163, 5.469, 18.118], ["Ti", 2.73, 3.98, 18.093], ["Ti", 0.076, 2.483, 18.051], ["Ti", 2.652, 0.982, 18.025], ["Ti", 2.829, 12.914, 18.053], ["Ti", 0.208, 11.403, 18.082], ["Ti", 2.814, 9.904, 18.116], ["N", -0.678, 6.948, 19.303], ["N", 1.9, 5.454, 19.287], ["N", 4.468, 3.962, 19.262], ["N", 1.815, 2.467, 19.232], ["N", 4.39, 0.976, 19.217], ["N", -0.648, 12.921, 19.223], ["N", 1.956, 11.426, 19.243], ["N", -0.654, 9.931, 19.273], ["N", 1.95, 8.437, 19.297], ["Ti", 3.691, 8.454, 20.506], ["Ti", 1.065, 6.954, 20.508], ["Ti", 3.639, 5.461, 20.502], ["Ti", 0.985, 3.96, 20.489], ["Ti", 3.55, 2.459, 20.475], ["Ti", 0.912, 0.969, 20.469], ["Ti", 1.089, 12.916, 20.467], ["Ti", -1.527, 11.423, 20.479], ["Ti", 1.085, 9.946, 20.493], ["N", 2.801, 6.948, 21.779], ["N", 0.159, 5.454, 21.768], ["N", 2.725, 3.96, 21.743], ["N", 0.077, 2.468, 21.718], ["N", 2.654, 0.977, 21.701], ["N", 2.83, 12.927, 21.703], ["N", 0.216, 11.434, 21.724], ["N", 2.825, 9.94, 21.751], ["N", 0.21, 8.444, 21.772], ["Ti", 1.957, 8.45, 22.97], ["Ti", -0.675, 6.939, 22.988], ["Ti", 1.903, 5.437, 22.975], ["Ti", 4.469, 3.938, 22.94], ["Ti", 1.816, 2.452, 22.919], ["Ti", 4.392, 0.977, 22.897], ["Ti", -0.635, 12.941, 22.888], ["Ti", 1.974, 11.457, 22.908], ["Ti", -0.641, 9.957, 22.945], ["N", 1.118, 6.966, 24.19], ["N", 3.643, 5.419, 24.186], ["N", 0.957, 3.918, 24.158], ["N", 3.501, 2.431, 24.135], ["N", 0.86, 0.958, 24.122], ["N", 1.054, 12.94, 24.122], ["N", -1.533, 11.477, 24.131], ["N", 1.11, 9.992, 24.146], ["N", -1.476, 8.494, 24.169], ["Mo", -1.31, 11.953, 27.673], ["Mo", 1.102, 13.283, 27.696], ["Mo", 0.694, 1.179, 27.708], ["Mo", 3.063, 2.523, 27.707], ["Mo", 0.157, 3.873, 27.701], ["Mo", 2.442, 5.234, 27.734], ["Mo", -0.45, 6.579, 27.723], ["Mo", 1.909, 7.92, 27.696], ["Mo", -0.923, 9.263, 27.673], ["Mo", 1.488, 10.609, 27.665], ["Mo", 2.465, 12.599, 29.92], ["Mo", 2.034, 0.502, 29.923], ["Mo", 4.403, 1.849, 29.923], ["Mo", 1.551, 3.198, 29.931], ["Mo", 3.917, 4.55, 29.933], ["Mo", 1.053, 5.904, 29.933], ["Mo", 3.405, 7.253, 29.935], ["Mo", 0.549, 8.589, 29.928], ["Mo", 2.924, 9.924, 29.919], ["Mo", 0.085, 11.259, 29.918], ["Mo", 2.657, 3.993, 25.371], ["Mo", -0.024, 2.478, 25.365], ["Mo", 2.547, 0.978, 25.387], ["Mo", 2.753, 12.945, 25.401], ["Mo", 0.194, 11.475, 25.403], ["Mo", 2.868, 10.009, 25.407], ["Mo", 0.312, 8.529, 25.412], ["Mo", 2.898, 7.042, 25.384], ["Mo", 0.161, 5.541, 25.356]]}, "run_times": ["r²SCAN relaxation of a bulk crystal, in our DFT code, 3 runs (1 to 2 atoms): 4 to 5 s each on 8 vCPUs (AMD EPYC).", "r²SCAN relaxation of the bulk crystals on their common plane lattice, in our DFT code (2 atoms): 88 s on 16 vCPUs (AMD EPYC).", "search for the stack's forms with the learned potentials PET-MAD-XS and PET-MAD, 2 runs (161 atoms): 1,610 to 1,727 s each on 16 vCPUs (AMD EPYC).", "r²SCAN relaxation of the stack, in our DFT code, 4 runs (160 to 161 atoms): 37 to 50 s each on one H200.", "r²SCAN single point of a strained bulk crystal, in our DFT code, 2 runs (1 atoms): 40 to 48 s each on 16 vCPUs (AMD EPYC).", "r²SCAN single point, in our DFT code, 5 runs (50 to 161 atoms): 34 to 100 s each on one H200.", "r²SCAN relaxation of one of the parted halves, in our DFT code, 4 runs (50 to 112 atoms): 9 to 24 s each on one H200.", "PBEsol relaxation of a bulk crystal, in our DFT code (1 atoms): 8 s on 16 vCPUs (AMD EPYC).", "PBEsol relaxation of a bulk crystal, in our DFT code (1 atoms): 5 s on 8 vCPUs (AMD EPYC).", "PBEsol single point, in our DFT code, 5 runs (50 to 161 atoms): 23 to 51 s each on one H200.", "RPBE relaxation of a bulk crystal, in our DFT code (1 atoms): 7 s on 16 vCPUs (AMD EPYC).", "RPBE relaxation of a bulk crystal, in our DFT code (1 atoms): 5 s on 8 vCPUs (AMD EPYC).", "RPBE single point, in our DFT code, 5 runs (50 to 161 atoms): 22 to 55 s each on one H200.", "PBEsol single point of a strained bulk crystal, in our DFT code, 2 runs (1 atoms): 27 to 40 s each on 16 vCPUs (AMD EPYC).", "RPBE single point of a strained bulk crystal, in our DFT code, 2 runs (1 atoms): 26 to 27 s each on 16 vCPUs (AMD EPYC).", "r²SCAN transmission in our DFT code (261 atoms): 141 s on one H200.", "PBEsol transmission in our DFT code (261 atoms): 125 s on one H200.", "LAK transmission in our DFT code (261 atoms): 184 s on one H200.", "PBEsol+SOC transmission in our DFT code (261 atoms): 699 s on one H200."]}